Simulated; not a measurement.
{"property": "core-level binding energies and their shifts (XPS)", "surface": "amorphous HfO₂ with 6.7 OH per nm²", "species": "HNEtMe (ethylmethylamine), adsorbed whole. Its N is bonded to 1 Hf of the surface.", "structure_from": "r²SCAN+rVV10 in our DFT code relaxed it, after a search with a learned potential. It's the lowest structure found in which the adsorbate stays whole, and its reactions, which may lead lower, weren't searched for. In that functional it lies at -1.39 eV from the clean slab and the free adsorbate.", "series": ["Core levels after adsorption of the secondary amines on amorphous HfO₂ with 6.7 OH per nm², changing the alkyl groups", "Core levels after adsorption of HNEtMe on hydroxylated amorphous oxides, changing the oxide"], "slab": "The slab was cut from a glass that the learned potential PET-MAD-S 1.6 quenched from the melt, and that r²SCAN+rVV10 relaxed to zero stress. Its lower part is held, and carries three split water molecules. That potential placed the water, and annealed the slab, and r²SCAN+rVV10 then chose among several forms. Here its cell has 63 O, 28 Hf, 23 H, 3 C and N in all, on 1.19 nm², which makes 0.84 of the added species per nm². This is one patch of 1.2 nm² of one glass, whose sites differ from each other and from other patches'.", "definition": "A binding energy is the energy that takes one electron out of that atom's core shell, with the other electrons relaxed and the nuclei held, as in the main line of an X-ray photoelectron spectrum (XPS). It counts from the clean face's vacuum level, with the substrate's own lines held where they are on the clean face, as spectra are aligned in practice. A measured spectrum counts from the sample's Fermi level, and so lies several eV lower, so it's the distances between the lines here, the substrate's included, that compare with one. A shift is this line less the other, so that a positive one is a higher binding energy. Its initial-state part is the change in the depth of the shell's Kohn–Sham level without a hole, and its final-state part is the rest, which is negative where the hole is better screened. Satellites, multiplets and vibrations are left out.", "method": "Plane-wave PAW DFT in VASP 6.6.1, in r²SCAN, HSE06 and PBEsol, all on that one structure, with a cutoff of 450 eV, real-space projectors, Gaussian smearing of 0.05 eV, the Γ point, and the Coulomb kernel cut off across the vacuum. The PAW files are O, Hf_sv_GW, H, C and N_GW. Each energy is the difference of two self-consistent total energies, with and without the hole (ΔSCF). The hole is spherical and has no spin, and the rest of the core is frozen. The runs have no spin. The electron leaves the slab. Our own classical correction turns the thin slab, with a hole in every cell, into a thick solid with one hole. It treats the hole as a charge in a layered dielectric (after Komsa and Pasquarello, Phys. Rev. Lett. 110, 095505, 2013), whose permittivity is the slab's own answer to a field in r²SCAN. With a hole the bands' fillings are held, with few or no empty bands, so VASP's warnings of too few bands and of their order are expected. The energy is minimised until a step gains under 3 meV, or for at most 16 steps (twice, if those still gain over 30), in PBEsol from the ground state's orbitals, and then in each other functional from the last one's. That aims at the state which grows out of the ground state, though where the hole pulls an empty level down, electrons can drift into it. Charges are Bader's, from critic2, and count the hole's own. They're only a rough guide to a shift, since a hole makes its atom's basin swell, and the border between two atoms of one element moves easily. So a species' gain of Bader electrons overstates what the hole draws from the slab, most of all where its atom is bonded to the surface. A bond here is a distance within about 0.4 Å of the sum of two covalent radii.", "scale": "The calculation gives only differences, so each functional is made to match one measured line of each element, which no shift depends on: N 1s at 405.52 eV in NH3 gas (as given by Jana and Herbert, 2023); C 1s at 290.84 eV in CH4 gas (as given by Wang and Chong, 2025); Hf 4f7/2 at 14.2 eV from the Fermi level in hafnium (as given by the X-Ray Data Booklet), with HSE06 made to match r²SCAN on HfCl4 gas instead; O 1s at 539.9 eV in H2O gas (as given by Ozaki et al., 2016). ", "known_errors": "Our lab check was on OH, water and small molecules on oxides, half of them on TiO₂. r²SCAN missed 14 measured shifts between two lines of one element in one sample by 0.30 eV on average, or 11% of their mean size (HSE06 by 0.31 eV and PBEsol by 0.29 eV), and by 1.1 at most, and had the right sign in 14 of the 14 of 0.2 eV or more. It missed 4 distances between lines of unlike elements by 0.34 eV on average, or 0.16% (HSE06 by 0.26 eV and PBEsol by 0.53 eV), and by 0.5 at most. That met our own marks. It had no case like this one, with such a species on this sort of substrate, so these values' errors may be larger. A transition metal's own line in a compound is less sure: r²SCAN missed 6 measured shifts of Ti, Cr, Fe and Co between gases by 0.45 eV on average, or 18% (HSE06 by 0.30 eV). The scale of Hf is set in a metallic crystal, and carries over to other materials less well. On such scales r²SCAN's binding energies of gases were off from measurements by -0.1 to +0.1 eV for Sn, -1.2 to -0.3 eV for Ti, -1.1 to -0.3 eV for Cr, +0.3 to +0.4 eV for Fe and +0.2 to +0.9 eV for Co (at most 0.3%), and no other element was tested. A distance between such a line and another element's has that error too, and shifts between like compounds should be surer. On the molecules by which we chose the PAW files, r²SCAN's shifts differed on average from those of all-electron PySCF, whose whole core relaxes, by 0.04 eV for N (1%; 8 molecules; 0.02 eV in the final-state part alone), 0.05 eV for C (1%; 10 molecules; 0.03 eV in the final-state part alone), 0.04 eV for Hf (2%; 3 molecules; 0.25 eV in the final-state part alone) and 0.03 eV for O (2%; 8 molecules; 0.05 eV in the final-state part alone). In tests on a few insulators and semiconductors, a line moved by 0.03 eV on average and 0.16 at most with the holes twice as far apart, at the same coverage (21 holes, in PBEsol); by 0.03 eV on average and 0.10 at most with a thicker slab (9 holes, in PBEsol); by 0.01 eV on average and 0.08 at most with a finer k-mesh (15 holes, in PBEsol); by 0.03 eV on average and 0.13 at most with a cutoff of 600 eV and exact projectors (9 holes, in r²SCAN). Between our thin slabs of one compound, the distance of the substrate's own lines from each other varies by up to about 0.4 eV (0.7 in SrTiO₃). No shift of a surface species from a free molecule was checked against measurements, and such a one also has the error of the face's vacuum level. The lines are for this coverage, and include the field of the species in the other cells. In three PBEsol tests outside metals, a quarter of the coverage moved a line by 0.14 to 0.37 eV, or 14 to 27% of the species' change to the vacuum level. A line also depends on its structure: bonds 0.02 Å shorter moved one molecule's Hf 4f by 0.22 eV.", "substrate": {"about": "Its own lines are of a hole on one atom near the clean slab's middle, which is only 6 Å under its outermost atoms, moved by their initial-state shifts to the mean of that element's atoms there.", "binding_energy_eV": {"Hf 4f7/2": {"r²SCAN": 20.53, "HSE06": 20.5, "PBEsol": 20.19}, "O 1s": {"r²SCAN": 534.35, "HSE06": 534.35, "PBEsol": 534.51}}, "standard_deviation_of_those_atoms'_levels_in_r²SCAN_eV": {"Hf": 0.2, "O": 0.3}, "electronic_permittivity_in_the_slab's_middle_in_r²SCAN": 4.4, "change_of_the_vacuum_level_from_the_clean_face's_in_r²SCAN_eV": -0.41}, "lines": [{"line": "N 1s", "atom": "N1", "which_is": "N in HNEtMe, bonded to H and 2 C, and to Hf of the surface", "atoms_like_it_with_itself": 1, "bond_lengths_ang": {"H": [1.02], "C": [1.47, 1.48], "surface Hf": [2.46]}, "height_over_the_clean_face's_outermost_heavy_atom_ang": -1.1, "binding_energy_eV": {"r²SCAN": 404.5, "HSE06": 404.59, "PBEsol": 404.52}, "shifts": [{"from": "free HNEtMe's N bonded to H and 2 C", "eV": {"r²SCAN": -0.14, "HSE06": -0.07, "PBEsol": -0.22}, "initial-state_part_in_r²SCAN_eV": 1.39, "final-state_part_in_r²SCAN_eV": -1.53}], "in_r²SCAN": {"bader_charge_without_and_with_the_hole_e": [-1.18, -1.18], "species'_gain_of_bader_electrons_with_the_hole": 0.15, "correction_for_the_hole's_images_already_included_eV": 2.7}}, {"line": "C 1s", "atom": "C2", "which_is": "C in HNEtMe, bonded to 3 H and N", "atoms_like_it_with_itself": 1, "bond_lengths_ang": {"H": [1.09, 1.09, 1.1], "N": [1.47]}, "height_over_the_clean_face's_outermost_heavy_atom_ang": -1.2, "binding_energy_eV": {"r²SCAN": 290.45, "HSE06": 290.5, "PBEsol": 290.34}, "shifts": [{"from": "free HNEtMe's C bonded to 3 H and N", "eV": {"r²SCAN": -0.86, "HSE06": -0.82, "PBEsol": -0.98}, "initial-state_part_in_r²SCAN_eV": 0.55, "final-state_part_in_r²SCAN_eV": -1.41}], "in_r²SCAN": {"bader_charge_without_and_with_the_hole_e": [0.35, -0.77], "species'_gain_of_bader_electrons_with_the_hole": 0.12, "correction_for_the_hole's_images_already_included_eV": 2.67}}, {"line": "C 1s", "atom": "C3", "which_is": "C in HNEtMe, bonded to 2 H, N and C", "atoms_like_it_with_itself": 1, "bond_lengths_ang": {"H": [1.09, 1.1], "N": [1.48], "C": [1.51]}, "height_over_the_clean_face's_outermost_heavy_atom_ang": -0.3, "binding_energy_eV": {"r²SCAN": 290.67, "HSE06": 290.73, "PBEsol": 290.62}, "shifts": [{"from": "free HNEtMe's C bonded to 2 H, N and C", "eV": {"r²SCAN": -0.65, "HSE06": -0.62, "PBEsol": -0.74}, "initial-state_part_in_r²SCAN_eV": 0.55, "final-state_part_in_r²SCAN_eV": -1.2}], "in_r²SCAN": {"bader_charge_without_and_with_the_hole_e": [0.38, -0.77], "species'_gain_of_bader_electrons_with_the_hole": 0.11, "correction_for_the_hole's_images_already_included_eV": 2.81}}, {"line": "C 1s", "atom": "C4", "which_is": "C in HNEtMe, bonded to 3 H and C", "atoms_like_it_with_itself": 1, "bond_lengths_ang": {"H": [1.09, 1.09, 1.09], "C": [1.51]}, "height_over_the_clean_face's_outermost_heavy_atom_ang": 0.0, "binding_energy_eV": {"r²SCAN": 289.72, "HSE06": 289.75, "PBEsol": 289.66}, "shifts": [{"from": "free HNEtMe's C bonded to 3 H and C", "eV": {"r²SCAN": -0.86, "HSE06": -0.84, "PBEsol": -0.96}, "initial-state_part_in_r²SCAN_eV": 0.32, "final-state_part_in_r²SCAN_eV": -1.18}], "in_r²SCAN": {"bader_charge_without_and_with_the_hole_e": [0.12, -1.08], "species'_gain_of_bader_electrons_with_the_hole": 0.09, "correction_for_the_hole's_images_already_included_eV": 2.87}}, {"line": "Hf 4f7/2", "atom": "Hf5", "which_is": "surface Hf bonded to 6 O, and to N of the species", "atoms_like_it_with_itself": 1, "bond_lengths_ang": {"O": [2.02, 2.06, 2.07, 2.13, 2.23, 2.27], "species N": [2.46]}, "height_over_the_clean_face's_outermost_heavy_atom_ang": -3.2, "binding_energy_eV": {"r²SCAN": 20.74, "HSE06": 20.73, "PBEsol": 20.37}, "shifts": [{"from": "the substrate's own line", "eV": {"r²SCAN": 0.21, "HSE06": 0.23, "PBEsol": 0.19}, "initial-state_part_in_r²SCAN_eV": 0.16, "final-state_part_in_r²SCAN_eV": 0.05}], "in_r²SCAN": {"bader_charge_without_and_with_the_hole_e": [2.62, 2.76], "correction_for_the_hole's_images_already_included_eV": 2.4}}], "agreement_of_the_functionals": {"shifts_whose_sign_they_agree_on": 4, "shifts_whose_sign_they_disagree_on": 0, "other_shifts_within_0.1_eV_of_zero_in_one_or_more": 1, "their_mean_span": "0.12 eV, or 22% of the shifts' mean size"}, "clean_face's_top_atoms'_binding_energies_in_r²SCAN_eV": ["Hf bonded to 6 O, 3.3 Å deep: 20.79", "Hf bonded to 7 O, 3.3 Å deep: 20.74"], "structure": {"about": "In Å, with z along the outward normal. The atoms with lines are numbered, and the rest of the species and the slab's nearest atoms follow.", "cell_ang": [[11.045, 0.0, 0.0], [-0.301, 10.819, 0.0], [0.0, 0.0, 24.0]], "atoms": ["N1 0.00 0.00 0.00", "C2 0.46 1.39 -0.10", "C3 0.93 -0.81 0.82", "C4 0.38 -2.19 1.11", "Hf5 -0.65 -1.06 -2.13", "H 1.09 -2.75 1.71", "H 0.18 -2.76 0.20", "H -0.56 -2.14 1.66", "H 1.14 -0.28 1.76", "H 1.87 -0.88 0.26", "H -0.90 0.00 0.47", "H 1.40 1.41 -0.66", "H -0.27 1.99 -0.63", "H 0.65 1.82 0.89", "O -1.62 -1.56 -3.83", "O 0.26 0.50 -3.13", "O 1.37 -1.52 -2.03", "O -2.25 -1.44 -0.78", "O -2.03 0.69 -2.24", "O -0.35 -3.27 -2.52", "O -0.01 -7.33 -2.60", "O -1.71 -4.41 -0.45", "H -2.39 -2.39 -0.57", "O 2.37 1.95 -3.18", "O -3.58 1.56 0.24", "O 3.49 -6.99 -1.57", "Hf 2.18 -0.15 -3.42", "H 4.44 -7.88 0.22", "Hf -1.11 1.91 -3.78", "O 1.16 -5.20 -1.76", "H -2.29 -4.93 0.13", "O -2.69 4.05 -1.53", "Hf -3.70 0.12 -1.33", "H -3.79 1.49 1.18", "Hf 1.93 -6.87 -2.82", "Hf -0.92 -3.30 -4.62", "Hf 1.86 -3.44 -2.65", "O 3.99 0.03 -2.31"]}, "run_times": ["the ground state of a slab in VASP, in PBEsol and then r²SCAN and then HSE06, with its answer to a field (118 atoms): 1,468 s on 16 vCPUs (AMD EPYC).", "a core hole of a slab in VASP, in PBEsol and then r²SCAN and then HSE06, 5 runs (118 atoms): 1,144 to 1,518 s each on 16 vCPUs (AMD EPYC, Intel Xeon)."]}